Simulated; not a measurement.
{"series": "O*, on the clean faces of conductors", "what_changes": "the face", "about": "These values are gathered from the members' own records, and the series may have further members that aren't given here. A pair of members is compared in the methods that have both. The methods disagree on it if two put it in opposite orders, each by more than any stated margin, and it's otherwise too close to tell if one is within that margin. Signs are counted likewise. A percentage is null where the mean size is within the margin. Agreement between methods doesn't show that they're right.", "quantities": [{"quantity": "the energy of H2O(g) → O* + H2(g), in eV", "methods_and_checks": ["Plane-wave PAW DFT. rev-vdW-DF2 made the structures and vibrations, from starts that learned potentials proposed, and r²SCAN+rVV10, optB88-vdW and RPBE are single points on those structures. optB88-vdW is close kin to rev-vdW-DF2, so their agreement shows little, and RPBE has no dispersion, so it binds large fragments too weakly. A star marks what is adsorbed. Each fragment is alone in its cell on a clean face, where a film that grows is crowded and rough. Energies are electronic, with no zero-point energy unless they say so. Against 9 binding energies of H, O and small molecules on Ru, Rh and Ir, derived from measurements, the mean absolute error was 0.33 eV (29% of the mean size) in rev-vdW-DF2, 0.49 (43%) in r²SCAN+rVV10, 0.33 (29%) in optB88-vdW and 0.29 (25%) in RPBE. In rev-vdW-DF2, all of them were too strong. RPBE's error is mostly that of NH₃ and two alkanes, which it binds too weakly or not at all. In rev-vdW-DF2, 7 differences between them of over 0.2 eV (0.61 on average) were 25% off, and 100% had the right sign. So rev-vdW-DF2 missed our pass mark (0.2 eV and 25%, with differences under 50% off and 85% right in sign). Trends between faces are barely tested. No measured case had a halogen, a precursor or a large ligand, or was on Mo or a compound."], "members": [{"member": "Al₃Sc(111)", "rev-vdW-DF2": -2.2, "r²SCAN+rVV10": -2.27, "optB88-vdW": -2.37, "RPBE": -1.74}, {"member": "Al₃Ta(110)", "rev-vdW-DF2": -1.56, "r²SCAN+rVV10": -1.59, "optB88-vdW": -1.73, "RPBE": -1.12}, {"member": "Al₃Ti(110)", "rev-vdW-DF2": -1.85, "r²SCAN+rVV10": -1.88, "optB88-vdW": -2.03, "RPBE": -1.38}, {"member": "C49-TiSi₂(021)", "rev-vdW-DF2": -1.33, "r²SCAN+rVV10": -1.28, "optB88-vdW": -1.45, "RPBE": -0.88}, {"member": "C54-TiSi₂(111)", "rev-vdW-DF2": -1.11, "r²SCAN+rVV10": -1.12, "optB88-vdW": -1.21, "RPBE": -0.74}, {"member": "C54-TiSi₂(131)", "rev-vdW-DF2": -1.9, "r²SCAN+rVV10": -1.99, "optB88-vdW": -2.02, "RPBE": -1.49}, {"member": "Co(0001)", "rev-vdW-DF2": -0.33, "r²SCAN+rVV10": -0.35, "optB88-vdW": -0.41, "RPBE": 0.11}, {"member": "CoAl(110)", "rev-vdW-DF2": -0.77, "r²SCAN+rVV10": -0.83, "optB88-vdW": -0.92, "RPBE": -0.31}, {"member": "CoSi(100)", "rev-vdW-DF2": -0.44, "r²SCAN+rVV10": -0.46, "optB88-vdW": -0.57, "RPBE": -0.04}, {"member": "CoSi₂(110)", "rev-vdW-DF2": -1.31, "r²SCAN+rVV10": -1.37, "optB88-vdW": -1.44, "RPBE": -0.97}, {"member": "CoSi₂(111)", "rev-vdW-DF2": -0.13, "r²SCAN+rVV10": -0.13, "optB88-vdW": -0.24, "RPBE": 0.19}, {"member": "CsCl-type RuSi(110)", "rev-vdW-DF2": -0.23, "r²SCAN+rVV10": -0.3, "optB88-vdW": -0.33, "RPBE": 0.26}, {"member": "Cu(111)", "rev-vdW-DF2": 0.68, "r²SCAN+rVV10": 0.5, "optB88-vdW": 0.6, "RPBE": 1.1}, {"member": "D0₂₃-ZrAl₃(110)", "rev-vdW-DF2": -1.87, "r²SCAN+rVV10": -1.91, "optB88-vdW": -2.05, "RPBE": -1.41}, {"member": "HfN(100)", "rev-vdW-DF2": -1.16, "r²SCAN+rVV10": -1.44, "optB88-vdW": -1.42, "RPBE": -1.15}, {"member": "HfSi(210)", "rev-vdW-DF2": -1.77, "r²SCAN+rVV10": -1.82, "optB88-vdW": -1.88, "RPBE": -1.29}, {"member": "Ir(100)", "rev-vdW-DF2": 0.31, "r²SCAN+rVV10": 0.3, "optB88-vdW": 0.24, "RPBE": 0.67}, {"member": "Ir(111)", "rev-vdW-DF2": 0.44, "r²SCAN+rVV10": 0.42, "optB88-vdW": 0.4, "RPBE": 0.85}, {"member": "Ir(211)", "rev-vdW-DF2": -0.2, "r²SCAN+rVV10": -0.23, "optB88-vdW": -0.26, "RPBE": 0.08}, {"member": "IrAl(110)", "rev-vdW-DF2": -0.37, "r²SCAN+rVV10": -0.36, "optB88-vdW": -0.53, "RPBE": 0.08}, {"member": "IrSi(011)", "rev-vdW-DF2": 0.17, "r²SCAN+rVV10": 0.15, "optB88-vdW": 0.07, "RPBE": 0.47}, {"member": "MnP-type RhSi(011)", "rev-vdW-DF2": 0.15, "r²SCAN+rVV10": 0.18, "optB88-vdW": 0.01, "RPBE": 0.43}, {"member": "Mo(110)", "rev-vdW-DF2": -1.82, "r²SCAN+rVV10": -1.92, "optB88-vdW": -1.91, "RPBE": -1.41}, {"member": "Mo(111)", "rev-vdW-DF2": -1.33, "r²SCAN+rVV10": -1.38, "optB88-vdW": -1.39, "RPBE": -0.82}, {"member": "Mo(321)", "rev-vdW-DF2": -1.82, "r²SCAN+rVV10": -1.94, "optB88-vdW": -1.89, "RPBE": -1.43}, {"member": "Mo₃Si(110)", "rev-vdW-DF2": -0.66, "r²SCAN+rVV10": -0.6, "optB88-vdW": -0.76, "RPBE": -0.25}, {"member": "Mo₅Si₃(110)", "rev-vdW-DF2": -1.19, "r²SCAN+rVV10": -1.22, "optB88-vdW": -1.28, "RPBE": -0.75}, {"member": "NbSi₂(10-12)", "note": "It moves an atom of the slab by 0.78 Å, so it doesn't simply lie on the face as that was cut.", "rev-vdW-DF2": -1.45, "r²SCAN+rVV10": -1.47, "optB88-vdW": -1.62, "RPBE": -0.98}, {"member": "Ni(111)", "rev-vdW-DF2": -0.05, "r²SCAN+rVV10": -0.16, "optB88-vdW": -0.11, "RPBE": 0.36}, {"member": "NiAl(100)", "rev-vdW-DF2": -1.82, "r²SCAN+rVV10": -1.84, "optB88-vdW": -2.02, "RPBE": -1.48}, {"member": "NiAl(110)", "rev-vdW-DF2": -0.79, "r²SCAN+rVV10": -0.83, "optB88-vdW": -0.96, "RPBE": -0.35}, {"member": "NiSi(010)", "rev-vdW-DF2": -1.23, "r²SCAN+rVV10": -1.33, "optB88-vdW": -1.36, "RPBE": -0.88}, {"member": "NiSi(111)", "rev-vdW-DF2": -1.29, "r²SCAN+rVV10": -1.41, "optB88-vdW": -1.39, "RPBE": -0.91}, {"member": "NiSi₂(111)", "rev-vdW-DF2": -0.07, "r²SCAN+rVV10": -0.01, "optB88-vdW": -0.22, "RPBE": 0.11}, {"member": "Ni₂Al₃(10-11)", "rev-vdW-DF2": -2.18, "r²SCAN+rVV10": -2.28, "optB88-vdW": -2.34, "RPBE": -1.77}, {"member": "Pt(111)", "rev-vdW-DF2": 1.08, "r²SCAN+rVV10": 0.97, "optB88-vdW": 1.05, "RPBE": 1.54}, {"member": "PtSi(011)", "note": "It moves an atom of the slab by 1.6 Å, so it doesn't simply lie on the face as that was cut.", "rev-vdW-DF2": -0.41, "r²SCAN+rVV10": -0.51, "optB88-vdW": -0.56, "RPBE": -0.14}, {"member": "Rh(100)", "rev-vdW-DF2": 0.24, "r²SCAN+rVV10": 0.17, "optB88-vdW": 0.19, "RPBE": 0.68}, {"member": "Rh(111)", "rev-vdW-DF2": 0.21, "r²SCAN+rVV10": 0.17, "optB88-vdW": 0.16, "RPBE": 0.61}, {"member": "Rh(211)", "rev-vdW-DF2": 0.09, "r²SCAN+rVV10": 0.11, "optB88-vdW": 0.03, "RPBE": 0.37}, {"member": "RhAl(110)", "rev-vdW-DF2": -0.56, "r²SCAN+rVV10": -0.59, "optB88-vdW": -0.73, "RPBE": -0.13}, {"member": "Ru(0001)", "rev-vdW-DF2": -0.63, "r²SCAN+rVV10": -0.72, "optB88-vdW": -0.68, "RPBE": -0.18}, {"member": "Ru(10-11)", "rev-vdW-DF2": -0.72, "r²SCAN+rVV10": -0.76, "optB88-vdW": -0.75, "RPBE": -0.33}, {"member": "Ru(10-15)", "rev-vdW-DF2": -0.78, "r²SCAN+rVV10": -0.83, "optB88-vdW": -0.83, "RPBE": -0.46}, {"member": "RuAl(100)", "rev-vdW-DF2": -1.11, "r²SCAN+rVV10": -0.95, "optB88-vdW": -1.3, "RPBE": -0.82}, {"member": "RuAl(110)", "rev-vdW-DF2": -0.77, "r²SCAN+rVV10": -0.86, "optB88-vdW": -0.87, "RPBE": -0.28}, {"member": "ScSi(010)", "rev-vdW-DF2": -1.57, "r²SCAN+rVV10": -1.55, "optB88-vdW": -1.75, "RPBE": -1.31}, {"member": "TaSi₂(10-12)", "note": "It moves an atom of the slab by 0.77 Å, so it doesn't simply lie on the face as that was cut.", "rev-vdW-DF2": -1.49, "r²SCAN+rVV10": -1.51, "optB88-vdW": -1.65, "RPBE": -1.01}, {"member": "TiN(100)", "rev-vdW-DF2": -0.61, "r²SCAN+rVV10": -0.81, "optB88-vdW": -0.82, "RPBE": -0.57}, {"member": "Ti₅Si₃(0001)", "note": "It has no spin in r²SCAN+rVV10, which would make the slab a stronger magnet. Its energy includes rev-vdW-DF2's change with spin less the clean slab's, of -0.02 eV. It had the program's warning on its electronic state: unconfirmed state. It has an atom of O sunk below the slab's outer ones, and lies 0.24 eV in rev-vdW-DF2 under its lowest pose without that. Sites under a face weren't sought, so another face's or fragment's may have been missed.", "rev-vdW-DF2": -3.5, "r²SCAN+rVV10": -3.56, "optB88-vdW": -3.63, "RPBE": -2.59}, {"member": "W(110)", "rev-vdW-DF2": -1.87, "r²SCAN+rVV10": -2.01, "optB88-vdW": -1.93, "RPBE": -1.44}, {"member": "ZrSi₂(021)", "rev-vdW-DF2": -1.51, "r²SCAN+rVV10": -1.48, "optB88-vdW": -1.65, "RPBE": -1.07}, {"member": "hexagonal MoSi₂(10-11)", "rev-vdW-DF2": -1.01, "r²SCAN+rVV10": -1.09, "optB88-vdW": -1.11, "RPBE": -0.7}, {"member": "tetragonal MoSi₂(110)", "rev-vdW-DF2": -1.01, "r²SCAN+rVV10": -1.03, "optB88-vdW": -1.1, "RPBE": -0.6}, {"member": "tetragonal MoSi₂(112)", "rev-vdW-DF2": -0.89, "r²SCAN+rVV10": -0.9, "optB88-vdW": -1.02, "RPBE": -0.46}, {"member": "tetragonal WSi₂(112)", "note": "It moves distant atoms of the slab by up to 0.49 Å, so its energy may include a change of the face itself.", "rev-vdW-DF2": -0.95, "r²SCAN+rVV10": -1.07, "optB88-vdW": -1.07, "RPBE": -0.55}, {"member": "β-Mo₂N(001)", "rev-vdW-DF2": -0.9, "r²SCAN+rVV10": -0.9, "optB88-vdW": -1.0, "RPBE": -0.46}, {"member": "γ-TiAl(110)", "rev-vdW-DF2": -2.06, "r²SCAN+rVV10": -2.08, "optB88-vdW": -2.23, "RPBE": -1.49}, {"member": "δ-Ni₂Si(100)", "rev-vdW-DF2": -0.27, "r²SCAN+rVV10": -0.35, "optB88-vdW": -0.35, "RPBE": 0.05}, {"member": "ε-TaN(10-11)", "rev-vdW-DF2": -2.29, "r²SCAN+rVV10": -2.42, "optB88-vdW": -2.41, "RPBE": -1.91}, {"member": "η₂-CuAl(001)", "rev-vdW-DF2": -1.29, "r²SCAN+rVV10": -1.16, "optB88-vdW": -1.52, "RPBE": -0.94}, {"member": "θ-CuAl₂(001)", "rev-vdW-DF2": -2.11, "r²SCAN+rVV10": -2.21, "optB88-vdW": -2.29, "RPBE": -1.74}, {"member": "θ-CuAl₂(101)", "rev-vdW-DF2": -1.66, "r²SCAN+rVV10": -1.73, "optB88-vdW": -1.88, "RPBE": -1.04}], "agreement": {"margin": 0.05, "all methods but RPBE": {"on_each_member's_sign": {"agree": 59, "disagree": 0, "too_close_to_tell": 4}, "on_each_pair's_order": {"agree": 1823, "disagree": 26, "too_close_to_tell": 104}}, "all methods": {"on_each_member's_sign": {"agree": 52, "disagree": 7, "too_close_to_tell": 4}, "on_each_pair's_order": {"agree": 1787, "disagree": 49, "too_close_to_tell": 117}}, "r²SCAN+rVV10 against rev-vdW-DF2": {"on_each_member's_sign": {"agree": 61, "disagree": 0, "too_close_to_tell": 2}, "on_each_pair's_order": {"agree": 1844, "disagree": 10, "too_close_to_tell": 99}, "mean_difference": -0.0476, "mean_absolute_difference_as_percent_of_the_mean_size": 6.1, "mean_absolute_difference_in_changes_between_members_as_percent_of_their_mean_size": 7.8}, "optB88-vdW against rev-vdW-DF2": {"on_each_member's_sign": {"agree": 60, "disagree": 0, "too_close_to_tell": 3}, "on_each_pair's_order": {"agree": 1852, "disagree": 2, "too_close_to_tell": 99}, "mean_difference": -0.122, "mean_absolute_difference_as_percent_of_the_mean_size": 11.3, "mean_absolute_difference_in_changes_between_members_as_percent_of_their_mean_size": 6.3}, "RPBE against rev-vdW-DF2": {"on_each_member's_sign": {"agree": 54, "disagree": 6, "too_close_to_tell": 3}, "on_each_pair's_order": {"agree": 1824, "disagree": 25, "too_close_to_tell": 104}, "mean_difference": 0.397, "mean_absolute_difference_as_percent_of_the_mean_size": 37.0, "mean_absolute_difference_in_changes_between_members_as_percent_of_their_mean_size": 12.1}}}]}